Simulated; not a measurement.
{"formula": "PbZrO4", "space_group": "I4_1/a", "property": "spin–orbit splittings at the band edges", "method": {"name": "r²SCAN with spin–orbit coupling", "program": "dft", "known_error": "In our tests on 11 semiconductors with no atom heavier than tellurium, r²SCAN's split-off energies were typically 5% under the measured ones (in Carrier and Wei, arXiv:cond-mat/0403409), while its gaps are usually too narrow, and its spin splittings have had only one test against measurement (Sakano et al., arXiv:1205.3005)."}, "notes": ["The bands, and so the gap, were made self-consistent with spin–orbit coupling, with no atom moved.", "The crystal has an inversion, which with time reversal keeps every level twofold, so no band's spins are split.", "The remaining notes are on the crystal's structure and ground state.", "The gap in r²SCAN is typically 20 to 30% too narrow, by our tests."], "structure": {"origin_choice": 2, "cell": {"a": 5.209, "c": 10.763}, "sites": [["Pb", "4a", 0, 0.25, 0.125], ["Zr", "4b", 0, 0.25, 0.625], ["O", "16f", 0.2166, 0.0267, 0.7816]], "relaxed_in": "r²SCAN", "starting_structure": "a calculated one from the Open Quantum Materials Database"}, "values": {"r²SCAN_gap_without_the_coupling_eV": 2.05, "r²SCAN_gap_with_the_coupling_eV": 2.07, "valence_top_at": "Γ", "conduction_bottom_at": "Γ", "valence_spin_splitting_meV": 0, "valence_spin_splitting_coefficient_α_eV_Å": 0, "conduction_spin_splitting_meV": 0, "conduction_spin_splitting_coefficient_α_eV_Å": 0}, "ground_state": {"method": "r²SCAN", "program": "dft", "energy_above_hull_meV_per_atom": 47, "magnetic_order": "none"}, "notes_on_the_results": {"notes": ["Without the coupling, neither edge is a threefold level that lies clear of the other bands, so no split-off energy is given."]}, "run_times": {"this_property": ["r²SCAN+SOC single point with band energies (12 atoms, 75 k-points, with a search for the band edges over many further k-points): 10 s on 16 vCPUs (AMD EPYC)."]}}